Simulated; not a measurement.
{"formula": "LaPd2GaSi", "space_group": "P4/nmm", "property": "plasma frequency and Fermi velocity", "method": {"name": "r²SCAN", "program": "The DFT code and BoltzTraP2 26.3.1", "known_error": "In our tests on 28 metals, its plasma frequencies missed the measured ones by 13% in the median and were mostly too high, most of all in the magnets Fe and FeSn, at 1.7 and 2.6 times the measured."}, "notes": ["BoltzTraP2 interpolated the bands from 276 irreducible k-points. The sums over the Fermi surface are at 300 K, without spin–orbit coupling. The plasma frequency is Drude's, unscreened. All electrons are taken to have one mean free path λ, which isn't calculated. Correlations that make electrons heavier are left out."], "values": {"plasma_frequency_eV": 4.72, "rms_fermi_velocity_1e5_m_per_s": 5.03, "resistivity_times_mean_free_path_1e-16_ohm_m2": 11.8, "lowest_plasma_frequency_eV": 3.66, "highest_plasma_frequency_eV": 5.16, "resistivity_times_mean_free_path_along_best_axis_1e-16_ohm_m2": 9.81, "resistivity_times_mean_free_path_along_worst_axis_1e-16_ohm_m2": 19.7}, "structure": {"origin_choice": 2, "cell": {"a": 4.314, "c": 10.168}, "sites": [["La", "2c", 0.25, 0.25, 0.2485], ["Pd", "2a", 0.75, 0.25, 0], ["Pd", "2c", 0.25, 0.25, 0.639], ["Ga", "2b", 0.75, 0.25, 0.5], ["Si", "2c", 0.25, 0.25, 0.8767]], "relaxed_in": "r²SCAN", "starting_structure": "a calculated one, made by putting other elements into a structure from the Materials Project or the Crystallography Open Database and relaxing it with the learned potential PET-OMat"}, "ground_state": {"method": "r²SCAN", "program": "dft", "energy_above_hull_meV_per_atom": 0, "magnetic_order": "none"}, "notes_on_the_results": {"notes": ["The plasma frequency is 5.16 eV in the ab plane and 3.66 along c, with a root mean square of 4.72. On their own k-mesh, these sums have 0.64 states per eV and atom at the Fermi level.", "The resistivity times λ is 9.81 × 10⁻¹⁶ Ω m² in the ab plane and 19.7 along c, with a harmonic mean of 11.8."]}, "run_times": {"this_property": ["r²SCAN single point with band energies (10 atoms, 256 k-points, bands at 50 k-points): 17 s on 4 vCPUs (AMD EPYC).", "r²SCAN single point with band energies, 4 runs (10 atoms, 256 k-points): from 11 s (bands at 126 k-points) to 15 s (bands at 320 k-points) on 16 vCPUs (AMD EPYC), summing to 52 s.", "BoltzTraP2, band interpolation and Boltzmann transport, 3 runs (10 atoms, 8 bands): from 5 s (50 irreducible k-points) to 8 s (126 irreducible k-points) on 4 vCPUs (Intel Xeon), summing to 18 s.", "Together these used 16 vCPU-minutes."]}}